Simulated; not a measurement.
{"formula": "Rh2VAl", "space_group": "I4/mmm", "property": "orbital make-up of the electronic states", "method": {"name": "r²SCAN, with Löwdin's projections of the states", "program": "our DFT code", "known_error": "In our tests on 61 crystals, our DFT code and VASP agreed within 0.05 eV on a centre and 1 point on a share nine times in ten, but another choice of orbitals often changes a share by 10 to 60% of itself, and typically moves a centre by 0.1 eV, or by 0.3 for an early metal's d and 0.7 for a metal's p."}, "notes": ["Our DFT code projects the states on free atoms' orbitals, made orthogonal by Löwdin's method, and our own script averages over energy, so counts and shares are approximate.", "A shell's centre is the mean energy of the middle 80% of its filled states, over all its element's atoms, and its marks are the means around their 10% and 90% points. Its count includes its share of the bonds, so a formally empty shell has one too.", "Energies are from the Fermi level, and states are counted down to −12 eV, or −17 for V 3d and Al 3p. A shell may have gaps between its marks, so its centre is a mean and needn't be a level. Weight in a distant band can pull a mark far out, and the centre too.", "Densities of states are of both spins, and are converged to about 5%, except beside narrow peaks and in dips. Those at the Fermi level are averaged over about 0.1 eV, so beside a steep edge they take in its tail.", "The rest of the states lies in shells that aren't named, such as most elements' outer s, or in no orbital, as between the atoms. Most metals' empty p shells aren't projected on, so their neighbours' counts and shares take in part of that weight.", "The remaining notes are on the crystal's structure and ground state.", "r²SCAN can give a metal moments that are too large, or that the real one lacks, and can choose the wrong order."], "structure": {"cell": {"a": 4.031, "c": 6.68}, "sites": [["Rh", "4d", 0, 0.5, 0.25], ["V", "2a", 0, 0, 0], ["Al", "2b", 0, 0, 0.5]], "relaxed_in": "r²SCAN", "starting_structure": "a calculated one from the Alexandria database"}, "values": {"filled_shells": {"Rh 4d": {"electrons_per_atom": 8.4, "centre_eV": -3.29, "lower_mark_eV": -5.2, "upper_mark_eV": -1.4}, "V 3d": {"electrons_per_atom": 3.7, "centre_eV": -2.32, "lower_mark_eV": -5.0, "upper_mark_eV": -0.2}, "Al 3p": {"electrons_per_atom": 2.3, "centre_eV": -3.86, "lower_mark_eV": -6.0, "upper_mark_eV": -1.0}}, "states_at_the_fermi_level_per_eV_per_atom": 0.45, "mean_states_per_eV_per_atom_in_ranges_from_the_fermi_level": {"−1.5 to 0 eV": 0.6, "−0.3 to 0 eV": 0.75, "0 to 0.3 eV": 0.45, "0 to 1.5 eV": 0.95}, "shares_at_the_fermi_level_percent": {"V 3d": 50, "Rh 4d": 34, "Al 3p": 10, "the rest": 6}, "states_at_the_fermi_level_per_eV_per_atom_of_its_element": {"Rh 4d": 0.31, "V 3d": 0.89, "Al 3p": 0.18}}, "ground_state": {"method": "r²SCAN", "program": "our DFT code", "energy_above_hull_meV_per_atom": 46, "magnetic_order": "ferromagnetic"}, "notes_on_the_results": {"notes": ["Within 1.5 eV of the Fermi level the density of states, per eV and atom and averaged over about 0.1 eV, is highest (1.25) at +1.35 eV. Within 1.5 eV of the Fermi level it is lowest (0.42) at +0.10 eV."]}, "run_times": {"this_property": ["Our DFT code, r²SCAN single point with density of states (4 atoms, 11×11×11 k-mesh, 20×20×20 k-mesh for the density of states, spin-polarised): 30 s on 16 vCPUs (Intel Xeon)."]}}